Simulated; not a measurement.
{"formula": "Mo3Te2Se7Br10", "space_group": "P-1", "property": "electric field gradients and quadrupole couplings", "method": {"name": "r²SCAN+rVV10", "program": "dft", "known_error": "In our tests on 74 crystals, 83 quadrupole couplings of various elements lay typically 10% from the measured ones, and within 25% four times in five, though small ones can be far off."}, "notes": ["The gradients are for atoms at rest. Vzz is the tensor's principal value of largest size. A coupling is the size of eQVzz/h, for the isotope's tabulated quadrupole moment Q (Stone, IAEA, INDC(NDS)-0833, 2021). A site's number counts its element's sites in the structure's order.", "Spin–orbit coupling is left out, which can move the gradients at and beside Te. In our tests it moved some heavy elements' by next to nothing, and Bi's in Bi₂Se₃ by over half.", "The remaining notes are on the crystal's structure and ground state.", "The gap in r²SCAN+rVV10 is typically 20 to 30% too narrow, by our tests."], "caution": "Some of these results are doubtful; see the notes after them.", "structure": {"cell": {"a": 10.229, "b": 11.048, "c": 12.512, "alpha": 86.24, "beta": 85.34, "gamma": 75.78}, "sites": [["Mo", "2i", 0.1058, 0.0069, 0.1336], ["Mo", "2i", 0.1061, 0.0087, 0.352], ["Mo", "2i", 0.2974, 0.0947, 0.2231], ["Te", "2i", 0.3444, 0.3354, 0.2142], ["Te", "2i", 0.3675, 0.453, 0.633], ["Se", "2i", 0.0556, 0.2014, 0.2341], ["Se", "2i", 0.0908, 0.0462, 0.7408], ["Se", "2i", 0.118, 0.8116, 0.2551], ["Se", "2i", 0.2756, 0.1118, 0.0164], ["Se", "2i", 0.2752, 0.1176, 0.4329], ["Se", "2i", 0.3591, 0.9161, 0.096], ["Se", "2i", 0.3598, 0.9213, 0.3653], ["Br", "2i", 0.0859, 0.8514, 0.9818], ["Br", "2i", 0.0878, 0.8542, 0.5252], ["Br", "2i", 0.1133, 0.4935, 0.2071], ["Br", "2i", 0.1699, 0.5152, 0.5098], ["Br", "2i", 0.2599, 0.5889, 0.7908], ["Br", "2i", 0.2774, 0.2626, 0.7062], ["Br", "2i", 0.4072, 0.3766, 0.0201], ["Br", "2i", 0.4073, 0.6586, 0.2368], ["Br", "2i", 0.4438, 0.8919, 0.7886], ["Br", "2i", 0.4685, 0.6723, 0.5489]], "relaxed_in": "r²SCAN+rVV10", "starting_structure": "a measured one from the Crystallography Open Database"}, "values": {"sites": {"Mo1": {"Vzz_1e21_V_per_m2": -5.59, "asymmetry": 0.96, "isotope": "95Mo", "quadrupole_coupling_size_MHz": 2.97, "highest_NQR_line_MHz": 0.792}, "Mo2": {"Vzz_1e21_V_per_m2": -5.76, "asymmetry": 0.51, "isotope": "95Mo", "quadrupole_coupling_size_MHz": 3.07, "highest_NQR_line_MHz": 0.88}, "Mo3": {"Vzz_1e21_V_per_m2": -5.17, "asymmetry": 0.41, "isotope": "95Mo", "quadrupole_coupling_size_MHz": 2.75, "highest_NQR_line_MHz": 0.801}, "Te1": {"Vzz_1e21_V_per_m2": -89.3, "asymmetry": 0.2}, "Te2": {"Vzz_1e21_V_per_m2": -9.03, "asymmetry": 0.12}, "Se1": {"Vzz_1e21_V_per_m2": 2.37, "asymmetry": 0.33}, "Se2": {"Vzz_1e21_V_per_m2": 33.9, "asymmetry": 0.26}, "Se3": {"Vzz_1e21_V_per_m2": 35.7, "asymmetry": 0.18}, "Se4": {"Vzz_1e21_V_per_m2": 35.5, "asymmetry": 0.22}, "Se5": {"Vzz_1e21_V_per_m2": 35.8, "asymmetry": 0.24}, "Se6": {"Vzz_1e21_V_per_m2": 36.3, "asymmetry": 0.2}, "Se7": {"Vzz_1e21_V_per_m2": 37.3, "asymmetry": 0.16}, "Br1": {"Vzz_1e21_V_per_m2": -29.8, "asymmetry": 0.69, "Vzz_axis": "at 90° to its shortest bond (to Mo)", "isotope": "79Br", "quadrupole_coupling_size_MHz": 223, "highest_NQR_line_MHz": 120}, "Br2": {"Vzz_1e21_V_per_m2": -29.7, "asymmetry": 0.76, "Vzz_axis": "at 89° to its shortest bond (to Mo)", "isotope": "79Br", "quadrupole_coupling_size_MHz": 222, "highest_NQR_line_MHz": 121}, "Br3": {"Vzz_1e21_V_per_m2": 54.2, "asymmetry": 0.1, "Vzz_axis": "towards a neighbouring Te", "isotope": "79Br", "quadrupole_coupling_size_MHz": 405, "highest_NQR_line_MHz": 203}, "Br4": {"Vzz_1e21_V_per_m2": 55.2, "asymmetry": 0.05, "Vzz_axis": "towards a neighbouring Te", "isotope": "79Br", "quadrupole_coupling_size_MHz": 412, "highest_NQR_line_MHz": 206}, "Br5": {"Vzz_1e21_V_per_m2": 53.6, "asymmetry": 0.04, "Vzz_axis": "towards a neighbouring Te", "isotope": "79Br", "quadrupole_coupling_size_MHz": 400, "highest_NQR_line_MHz": 200}, "Br6": {"Vzz_1e21_V_per_m2": 55.7, "asymmetry": 0.11, "Vzz_axis": "towards a neighbouring Te", "isotope": "79Br", "quadrupole_coupling_size_MHz": 415, "highest_NQR_line_MHz": 208}, "Br7": {"Vzz_1e21_V_per_m2": 70.6, "asymmetry": 0.04, "Vzz_axis": "towards a neighbouring Te", "isotope": "79Br", "quadrupole_coupling_size_MHz": 527, "highest_NQR_line_MHz": 263}, "Br8": {"Vzz_1e21_V_per_m2": 24.7, "asymmetry": 0.32, "Vzz_axis": "at 15° to its shortest bond (to Te)", "isotope": "79Br", "quadrupole_coupling_size_MHz": 185, "highest_NQR_line_MHz": 93.9}, "Br9": {"Vzz_1e21_V_per_m2": -26.5, "asymmetry": 0.95, "Vzz_axis": "along c", "isotope": "79Br", "quadrupole_coupling_size_MHz": 198, "highest_NQR_line_MHz": 113}, "Br10": {"Vzz_1e21_V_per_m2": -21.9, "asymmetry": 0.25, "Vzz_axis": "at 88° to its shortest bond (to Te)", "isotope": "79Br", "quadrupole_coupling_size_MHz": 164, "highest_NQR_line_MHz": 82.7}}}, "ground_state": {"method": "r²SCAN+rVV10", "program": "dft", "energy_above_hull_meV_per_atom": 1, "magnetic_order": "none"}, "notes_on_the_results": {"notes": ["By Löwdin's projections, Br4's p orbital along the axis of Vzz holds 1.42 electrons, and the two across it 1.94 each on average; Br6's p orbital along the axis of Vzz holds 1.42 electrons, and the two across it 1.94 each on average; Br7's p orbital along the axis of Vzz holds 1.31 electrons, and the two across it 1.94 each on average. These counts move charge from anions to cations, so they compare only between sites with like neighbours, and to about 0.03 electron. In our tests such counts followed large changes of a gradient, but not always those of about 10%.", "Where the asymmetry is near 1, Vzz's sign and axis say little."]}, "run_times": {"this_property": ["r²SCAN+rVV10 single point with electric field gradients (44 atoms, 32 k-points): 88 s on 16 vCPUs (Intel Xeon).", "r²SCAN+rVV10 single point (44 atoms, 32 k-points): 2.5 min on 16 vCPUs (Intel Xeon).", "Together these used 64 vCPU-minutes."]}}